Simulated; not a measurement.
{"formula": "Cs3BiO3", "space_group": "P2_13", "property": "second-order optical susceptibility", "method": {"name": "r²SCAN perturbation theory to third order, for the electrons at low frequency with the ions held, on the structure from r²SCAN+rVV10", "program": "The DFT code, with our own scripts for the figures over directions", "known_error": "In our tests on 17 crystals with gaps over 1.5 eV in r²SCAN, a main entry was typically 15% from the one measured with infrared light and at worst 3 times it, in NaNO₂, and small entries were far rougher."}, "notes": ["The response has local fields but no excitons, and keeps r²SCAN's own gap, which is about 3.6 eV on its k-mesh, though a mesh can miss the band edges.", "d is half of χ⁽²⁾, in Voigt's notation with x, y and z along a, b and c. Symmetry, and Kleinman's at low frequency, gives the entries that aren't listed, and all change sign in the inverted crystal.", "A powder's d is Kurtz and Perry's root mean square over orientations, which ignores phase matching. The largest d is a size, without its sign.", "Miller's ratio is the powder's d over the cube of the mean linear susceptibility.", "A direction in square brackets is a lattice vector's.", "The tests that give the known error had no compound of Bi.", "The values leave out spin–orbit coupling.", "The remaining notes are on the crystal's structure and ground state.", "Without spin–orbit coupling, a wide gap in r²SCAN+rVV10 of an oxide of Bi is typically within about 10% of the measured edge of absorption."], "caution": "The crystal's structure or ground state is in some doubt; see the notes after the results.", "values": {"powder_d_pm_per_V": 0.16, "largest_d_with_pump_and_harmonic_polarised_alike_pm_per_V": 0.22, "light_polarised_for_that_d": "along [111]", "d_pm_per_V": {"d14": -0.19}, "refractive_index": 1.84, "miller_ratio_pm_per_V": 0.012}, "structure": {"cell": {"a": 9.126}, "sites": [["Cs", "4a", 0.0289, 0.0289, 0.0289], ["Cs", "4a", 0.532, 0.532, 0.532], ["Cs", "4a", 0.7716, 0.7716, 0.7716], ["Bi", "4a", 0.2607, 0.2607, 0.2607], ["O", "12b", 0.0385, 0.255, 0.2979]], "relaxed_in": "r²SCAN+rVV10", "starting_structure": "a calculated one from the Materials Project"}, "ground_state": {"method": "r²SCAN+rVV10", "program": "dft", "energy_above_hull_meV_per_atom": 0, "magnetic_order": "none"}, "notes_on_the_results": {"notes": ["The remaining notes are on the crystal's structure and ground state.", "Learned potentials relaxed some other structures of this formula and put them higher, and DFT didn't calculate them, so one may still be lower."]}, "run_times": {"this_property": ["r²SCAN DFPT Raman tensors and χ⁽²⁾ with their ground state (28 atoms, 2×2×2 k-mesh, further k-points of its own for the field's response): 3.0 min on 16 vCPUs (Intel Xeon)."]}}